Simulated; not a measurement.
{"formula": "Ca2Pt6Sb", "space_group": "C2/m", "property": "optical response and colour of a metal", "method": {"name": "r²SCAN", "program": "dft", "known_error": "In our tests on 21 metals, its reflectance near 633 nm missed the measured one by 4 percentage points in the median, but by 19 to 28 in copper, TiN and AuAl₂, and in an earlier test by 38 in VN."}, "notes": ["The spectrum is that of independent particles, without local fields or spin–orbit coupling. The free electrons' damping isn't calculated, but taken as 0.1 eV. The transitions between bands are smeared by 0.1 eV, and their lifetimes, which would smooth peaks and dips, are left out.", "A reflectance is a flat surface's at normal incidence, and the colour is that of its mirror reflection in daylight. They and ε are means over polarisations. The film is free-standing and has that mean ε, and the sunlight is AM1.5G. The sphere is far smaller than the wavelength, and a value for a range is a mean over photon energy.", "The lowest plasmon is taken as the first energy at which ε₁ rises through zero with an ε₂ under 2, or under 5 if that zero is sharp. The strongest peak of energy loss can lie far higher. Over 8 eV ε₁ often grazes zero, so the plasmon can be many eV wide, and another zero could have counted. Its energy hasn't been tested against measurement."], "values": {"unscreened_plasma_energy_of_free_electrons_eV": 3.82, "least_unscreened_plasma_energy_over_polarisations_eV": 3.43, "polarisation_of_plasmon_and_onset": "in the direction in which the crystal conducts best", "lowest_plasmon_eV": 11.87, "interband_onset_eV": null, "reflectance_percent": {"450 nm": 52, "550 nm": 54, "633 nm": 60, "650 nm": 61}, "permittivity_at_633_nm": {"ε1": -5.8, "ε2": 19}, "interband_ε2": {"0.5 eV": 56, "0.75 eV": 47, "1 eV": 42, "1.25 eV": 37, "1.5 eV": 30, "2 eV": 18, "3 eV": 12, "5 eV": 5.9}, "plasmonic_quality_−ε1/ε2_at_633_nm": 0.31, "colour_CIELAB": {"L*": 79, "a*": 3, "b*": 3, "C*": 4}, "sunlight_absorbed_by_an_opaque_piece_percent": 39, "daylight_through_a_10_nm_film_percent": 26, "width_of_hyperbolic_range_eV": 0.0, "absorption_of_a_small_sphere_in_water_um2_per_um3": {"400 to 700 nm": 18, "700 to 1350 nm": 4.3}, "mean_interband_ε2_from_800_to_2500_nm": 42}, "structure": {"cell": {"a": 9.724, "b": 5.634, "c": 6.426, "beta": 103.63}, "sites": [["Ca", "4i", 0.3577, 0, 0.1469], ["Pt", "4i", 0.1172, 0, 0.6781], ["Pt", "8j", 0.1405, 0.2604, 0.3184], ["Sb", "2a", 0, 0, 0]], "relaxed_in": "r²SCAN", "starting_structure": "a calculated one from the Alexandria database"}, "ground_state": {"method": "r²SCAN", "program": "dft", "energy_above_hull_meV_per_atom": 46, "magnetic_order": "none"}, "notes_on_the_results": {"notes": ["The free electrons' plasma energy is 3.82 eV (4.4 at 29° from a, 3.5 at 15° from c and 3.4 along b). The plasmon is given for light polarised in the direction in which the crystal conducts best. That polarisation's ε₁ first rises through zero at 6.19 eV, but with an ε₂ of 4.6 that is too damped to count as a plasmon. With such a loss a zero counts only if its width is under a fifth of its energy, and this one's width is more than that energy. The lowest zero that is sharp, or has little loss, is the plasmon at 11.87 eV.", "For light polarised in the direction in which the crystal conducts best, the ε₂ of the transitions between bands is already over 1 at 0.3 eV, the lowest energy that is looked at, so no onset is given. A clear window, in which it stays under 1 just above the plasmon, is looked for only where the plasmon lies under 5 eV.", "At 633 nm, depending on the polarisation, the reflectance runs from 54 to 63%, a contrast of 9 points.", "The absorption of a small sphere of it in water has no strong, clear peak between 0.5 and 5 eV, but rises to 71 μm² per μm³ by 5 eV. The sphere's plasmon needs ε₁ near −3.5 and a small ε₂.", "From 4.11 eV to 5.22 eV, ε₁ is negative for one polarisation and positive for another, and that is the widest of several such stretches. But to count as hyperbolic it has to be larger in size than ε₂ in both, and no such range is 0.05 eV wide. Within that stretch it comes nearest at 5.00 eV, where ε is −1.3 + 5.8i at 51° from c and 0.53 + 6.5i at 37° from a."]}, "run_times": {"this_property": ["r²SCAN single point with independent-particle optics (9 atoms, 384 k-points, 163 bands, k·p interpolation between the k-points): 4.3 min on 4 vCPUs (AMD EPYC)."]}}